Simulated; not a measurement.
{"material": "amorphous Mg₀.₅Zr₀.₅O₀.₉₁N₀.₃₉ on GaN", "family": "amorphous insulators on GaN and silicon carbide", "design": {"channel": "GaN", "host": "Zr", "guest": "Mg", "share": 0.5, "nitrogen": 0.3}, "what": "one periodic stack of amorphous Mg₀.₅Zr₀.₅O₀.₉₁N₀.₃₉ and GaN(0001), with two interfaces", "formula": "Ga120Mg26Zr26H18N142O54", "method": "Quenched from the melt with the learned potential PET-MAD, and partly relaxed in r²SCAN with the channel's inner planes held. The barriers use this stack's line-up, HSE06 edges for the channel, and dielectric-dependent PBE0 edges for the vibrating glass. The channel is two mirrored halves, whose backs are capped with hydrogen and face each other across a gap.", "check_against_measurements": {"summary": "Barriers for holes were compared with 18 photoemission values from three groups, mostly of simple oxides on GaN. A change of insulator within one group's values was 0.63 eV off, against 1.03 eV for predicting no change, but among the metal oxides alone it was hardly better than predicting no change. Barriers for electrons failed the same check (1.6 eV off, no better than no change), and oxynitrides, the interface's own dipole and the other properties are unchecked.", "properties": {"barrier for holes": {"bar": "missed, with an error in a change of 0.63 eV, where 0.5 was allowed and predicting no change gives 1.03", "least_change_taken_as_resolved": "0.65 eV"}}, "failed": {"barrier for electrons": "an error in a change of 1.63 eV, against a bar of 0.50 and 1.60 for predicting no change"}}, "known_limit": "Against 12 measured cases on GaN and SiC, ten of this method's conduction edges were within about 0.8 eV, as often high as low. MgO's was about 3 eV too low, and that of an oxide of Al and Ti 1.5 eV too high. So a change in the barrier for electrons between insulators was no better than predicting none.", "caveats": ["By our own rule, a cell is partly crystallised if its cations' strongest Bragg peak is over half a perfect crystal's. Glassy ones have 0.15 to 0.4 of it, and some lie between.", "The hybrid's gaps of these glasses can miss those of real films by about 2 eV either way. Silica's is 9.9 eV against a measured 8.9 (Afanas'ev and Stesmans, 2000), and MgO's barriers on GaN are 2.3 eV for holes and 0.1 for electrons, against a measured 1.2 and 2.8 (Supardan and colleagues, 2019)."], "why_null": "On GaN, this method put the conduction edge about 3 eV too low for MgO, and 1.5 eV too high for an oxide of Al and Ti, so it gives no barrier for electrons for insulators like those.", "against_photoemission": "This very pair wasn't compared. In the check's MgO on GaN, the insulator's conduction edge over the channel's valence edge is 2.91 eV below one group's measured value, and the barrier for holes is 1.12 eV above one group's measured value. In the check's ZrO₂ on GaN, the insulator's conduction edge over the channel's valence edge is 0.32 eV below one group's measured value, and the barrier for holes is 0.75 eV above one group's measured value. Nitrogen moves the valence edge, and this design may miss by another amount.", "quench_ps": 13.8, "partly_crystallised": false, "strongest_bragg_peak_of_the_cations": 0.349, "barriers_ev": {"electrons": null, "holes": -0.082}, "r2scan_gap_at_one_k_point_ev": 1.895, "largest_force_left_ev_angstrom": 0.135, "structure_from_learned_potential": {"lattice_angstrom": [[9.567, 5.524, 0.0], [-9.567, 5.524, 0.0], [0.0, 0.0, 46.781]], "sites_fractional": [["Ga", 0.0075, 0.5092, 0.6005], ["Ga", 0.1703, 0.8381, 0.5999], ["Ga", 0.0002, 0.0038, 0.5969], ["Ga", 0.1687, 0.3368, 0.5982], ["Ga", 0.3377, 0.6706, 0.6016], ["Ga", 0.3341, 0.1673, 0.5989], ["Ga", 0.5036, 0.5014, 0.5984], ["Ga", 0.6707, 0.8391, 0.6003], ["Ga", 0.5022, 0.002, 0.6007], ["Ga", 0.6722, 0.3404, 0.5993], ["Ga", 0.8402, 0.6755, 0.5999], ["Ga", 0.8361, 0.174, 0.5988], ["N", 0.1731, 0.6723, 0.5862], ["N", 0.3381, 0.0033, 0.586], ["N", 0.1695, 0.1712, 0.5853], ["N", 0.337, 0.5038, 0.5862], ["N", 0.5032, 0.836, 0.5866], ["N", 0.5024, 0.3345, 0.5861], ["N", 0.6686, 0.6713, 0.5864], ["N", 0.8332, 0.0052, 0.5858], ["N", 0.6678, 0.1708, 0.5865], ["N", 0.8388, 0.5054, 0.586], ["N", 0.0047, 0.839, 0.585], ["N", 0.003, 0.3396, 0.5859], ["Ga", 0.1677, 0.6674, 0.5445], ["Ga", 0.334, 0.9999, 0.5443], ["Ga", 0.1674, 0.1674, 0.5436], ["Ga", 0.3339, 0.5012, 0.5442], ["Ga", 0.5002, 0.8334, 0.5447], ["Ga", 0.5004, 0.3332, 0.544], ["Ga", 0.6673, 0.6677, 0.5444], ["Ga", 0.8326, 0.0002, 0.5439], ["Ga", 0.6662, 0.1667, 0.5444], ["Ga", 0.8344, 0.5007, 0.5444], ["Ga", 0.0007, 0.8333, 0.5438], ["Ga", 0.0002, 0.3346, 0.5441], ["N", 0.0, 0.5, 0.5306], ["N", 0.1667, 0.8333, 0.5306], ["N", 0.0, 0.0, 0.5306], ["N", 0.1667, 0.3333, 0.5306], ["N", 0.3333, 0.6667, 0.5306], ["N", 0.3333, 0.1667, 0.5306], ["N", 0.5, 0.5, 0.5306], ["N", 0.6667, 0.8333, 0.5306], ["N", 0.5, 0.0, 0.5306], ["N", 0.6667, 0.3333, 0.5306], ["N", 0.8333, 0.6667, 0.5306], ["N", 0.8333, 0.1667, 0.5306], ["Ga", 0.0, 0.5, 0.4887], ["Ga", 0.1667, 0.8333, 0.4887], ["Ga", 0.0, 0.0, 0.4887], ["Ga", 0.1667, 0.3333, 0.4887], ["Ga", 0.3333, 0.6667, 0.4887], ["Ga", 0.3333, 0.1667, 0.4887], ["Ga", 0.5, 0.5, 0.4887], ["Ga", 0.6667, 0.8333, 0.4887], ["Ga", 0.5, 0.0, 0.4887], ["Ga", 0.6667, 0.3333, 0.4887], ["Ga", 0.8333, 0.6667, 0.4887], ["Ga", 0.8333, 0.1667, 0.4887], ["N", 0.1667, 0.6667, 0.475], ["N", 0.3333, 1.0, 0.475], ["N", 0.1667, 0.1667, 0.475], ["N", 0.3333, 0.5, 0.475], ["N", 0.5, 0.8333, 0.475], ["N", 0.5, 0.3333, 0.475], ["N", 0.6667, 0.6667, 0.475], ["N", 0.8333, 1.0, 0.475], ["N", 0.6667, 0.1667, 0.475], ["N", 0.8333, 0.5, 0.475], ["N", 0.0, 0.8333, 0.475], ["N", 1.0, 0.3333, 0.475], ["Ga", 0.1667, 0.6667, 0.4332], ["Ga", 0.3333, 1.0, 0.4332], ["Ga", 0.1667, 0.1667, 0.4332], ["Ga", 0.3333, 0.5, 0.4332], ["Ga", 0.5, 0.8333, 0.4332], ["Ga", 0.5, 0.3333, 0.4332], ["Ga", 0.6667, 0.6667, 0.4332], ["Ga", 0.8333, 1.0, 0.4332], ["Ga", 0.6667, 0.1667, 0.4332], ["Ga", 0.8333, 0.5, 0.4332], ["Ga", 0.0, 0.8333, 0.4332], ["Ga", 1.0, 0.3333, 0.4332], ["N", 0.0, 0.5, 0.4195], ["N", 0.1667, 0.8333, 0.4195], ["N", 0.0, 0.0, 0.4195], ["N", 0.1667, 0.3333, 0.4195], ["N", 0.3333, 0.6667, 0.4195], ["N", 0.3333, 0.1667, 0.4195], ["N", 0.5, 0.5, 0.4195], ["N", 0.6667, 0.8333, 0.4195], ["N", 0.5, 0.0, 0.4195], ["N", 0.6667, 0.3333, 0.4195], ["N", 0.8333, 0.6667, 0.4195], ["N", 0.8333, 0.1667, 0.4195], ["Ga", 0.0, 0.5, 0.3777], ["Ga", 0.1667, 0.8333, 0.3777], ["Ga", 0.0, 0.0, 0.3777], ["Ga", 0.1667, 0.3333, 0.3777], ["Ga", 0.3333, 0.6667, 0.3777], ["Ga", 0.3333, 0.1667, 0.3777], ["Ga", 0.5, 0.5, 0.3777], ["Ga", 0.6667, 0.8333, 0.3777], ["Ga", 0.5, 0.0, 0.3777], ["Ga", 0.6667, 0.3333, 0.3777], ["Ga", 0.8333, 0.6667, 0.3777], ["Ga", 0.8333, 0.1667, 0.3777], ["N", 0.1667, 0.6667, 0.364], ["N", 0.3333, 1.0, 0.364], ["N", 0.1667, 0.1667, 0.364], ["N", 0.3333, 0.5, 0.364], ["N", 0.5, 0.8333, 0.364], ["N", 0.5, 0.3333, 0.364], ["N", 0.6667, 0.6667, 0.364], ["N", 0.8333, 1.0, 0.364], ["N", 0.6667, 0.1667, 0.364], ["N", 0.8333, 0.5, 0.364], ["N", 0.0, 0.8333, 0.364], ["N", 1.0, 0.3333, 0.364], ["H", 0.3333, 1.0, 0.3422], ["H", 0.1667, 0.1667, 0.3422], ["H", 0.3333, 0.5, 0.3422], ["H", 0.5, 0.8333, 0.3422], ["H", 0.6667, 0.6667, 0.3422], ["H", 0.6667, 0.1667, 0.3422], ["H", 0.8333, 0.5, 0.3422], ["H", 0.0, 0.8333, 0.3422], ["H", 1.0, 0.3333, 0.3422], ["Ga", 0.0033, 0.5033, 0.0083], ["Ga", 0.1627, 0.8311, 0.9996], ["Ga", 0.0056, 0.0012, 0.0], ["Ga", 0.1721, 0.3374, 0.0018], ["Ga", 0.334, 0.6697, 0.9991], ["Ga", 0.3353, 0.1713, 0.0005], ["Ga", 0.5025, 0.509, 0.0003], ["Ga", 0.6702, 0.8411, 0.9994], ["Ga", 0.5036, 0.0027, 0.9992], ["Ga", 0.6726, 0.3413, 0.9967], ["Ga", 0.8354, 0.6724, 0.0037], ["Ga", 0.8394, 0.17, 0.9965], ["N", 0.1701, 0.6696, 0.0148], ["N", 0.3326, 0.9993, 0.0124], ["N", 0.1698, 0.1701, 0.0146], ["N", 0.3365, 0.5057, 0.014], ["N", 0.5001, 0.8359, 0.0133], ["N", 0.5068, 0.3421, 0.0128], ["N", 0.6671, 0.6731, 0.0142], ["N", 0.8384, 0.0052, 0.0131], ["N", 0.6725, 0.1734, 0.0118], ["N", 0.8348, 0.5021, 0.0141], ["N", 0.0027, 0.836, 0.0155], ["N", 0.0026, 0.3352, 0.0139], ["Ga", 0.1695, 0.6693, 0.0567], ["Ga", 0.3336, 0.9999, 0.0549], ["Ga", 0.167, 0.1663, 0.0559], ["Ga", 0.3342, 0.5012, 0.0557], ["Ga", 0.5004, 0.834, 0.0551], ["Ga", 0.5013, 0.3347, 0.055], ["Ga", 0.6658, 0.6679, 0.0559], ["Ga", 0.834, 0.0007, 0.0549], ["Ga", 0.668, 0.1678, 0.0542], ["Ga", 0.831, 0.4992, 0.0566], ["Ga", 0.0012, 0.8346, 0.0564], ["Ga", 0.9996, 0.3308, 0.0563], ["N", 0.0, 0.5, 0.0692], ["N", 0.1667, 0.8333, 0.0692], ["N", 0.0, 0.0, 0.0692], ["N", 0.1667, 0.3333, 0.0692], ["N", 0.3333, 0.6667, 0.0692], ["N", 0.3333, 0.1667, 0.0692], ["N", 0.5, 0.5, 0.0692], ["N", 0.6667, 0.8333, 0.0692], ["N", 0.5, 0.0, 0.0692], ["N", 0.6667, 0.3333, 0.0692], ["N", 0.8333, 0.6667, 0.0692], ["N", 0.8333, 0.1667, 0.0692], ["Ga", 0.0, 0.5, 0.111], ["Ga", 0.1667, 0.8333, 0.111], ["Ga", 0.0, 0.0, 0.111], ["Ga", 0.1667, 0.3333, 0.111], ["Ga", 0.3333, 0.6667, 0.111], ["Ga", 0.3333, 0.1667, 0.111], ["Ga", 0.5, 0.5, 0.111], ["Ga", 0.6667, 0.8333, 0.111], ["Ga", 0.5, 0.0, 0.111], ["Ga", 0.6667, 0.3333, 0.111], ["Ga", 0.8333, 0.6667, 0.111], ["Ga", 0.8333, 0.1667, 0.111], ["N", 0.1667, 0.6667, 0.1247], ["N", 0.3333, 1.0, 0.1247], ["N", 0.1667, 0.1667, 0.1247], ["N", 0.3333, 0.5, 0.1247], ["N", 0.5, 0.8333, 0.1247], ["N", 0.5, 0.3333, 0.1247], ["N", 0.6667, 0.6667, 0.1247], ["N", 0.8333, 1.0, 0.1247], ["N", 0.6667, 0.1667, 0.1247], ["N", 0.8333, 0.5, 0.1247], ["N", 0.0, 0.8333, 0.1247], ["N", 1.0, 0.3333, 0.1247], ["Ga", 0.1667, 0.6667, 0.1666], ["Ga", 0.3333, 1.0, 0.1666], ["Ga", 0.1667, 0.1667, 0.1666], ["Ga", 0.3333, 0.5, 0.1666], ["Ga", 0.5, 0.8333, 0.1666], ["Ga", 0.5, 0.3333, 0.1666], ["Ga", 0.6667, 0.6667, 0.1666], ["Ga", 0.8333, 1.0, 0.1666], ["Ga", 0.6667, 0.1667, 0.1666], ["Ga", 0.8333, 0.5, 0.1666], ["Ga", 0.0, 0.8333, 0.1666], ["Ga", 1.0, 0.3333, 0.1666], ["N", 0.0, 0.5, 0.1802], ["N", 0.1667, 0.8333, 0.1802], ["N", 0.0, 0.0, 0.1802], ["N", 0.1667, 0.3333, 0.1802], ["N", 0.3333, 0.6667, 0.1802], ["N", 0.3333, 0.1667, 0.1802], ["N", 0.5, 0.5, 0.1802], ["N", 0.6667, 0.8333, 0.1802], ["N", 0.5, 0.0, 0.1802], ["N", 0.6667, 0.3333, 0.1802], ["N", 0.8333, 0.6667, 0.1802], ["N", 0.8333, 0.1667, 0.1802], ["Ga", 0.0, 0.5, 0.2221], ["Ga", 0.1667, 0.8333, 0.2221], ["Ga", 0.0, 0.0, 0.2221], ["Ga", 0.1667, 0.3333, 0.2221], ["Ga", 0.3333, 0.6667, 0.2221], ["Ga", 0.3333, 0.1667, 0.2221], ["Ga", 0.5, 0.5, 0.2221], ["Ga", 0.6667, 0.8333, 0.2221], ["Ga", 0.5, 0.0, 0.2221], ["Ga", 0.6667, 0.3333, 0.2221], ["Ga", 0.8333, 0.6667, 0.2221], ["Ga", 0.8333, 0.1667, 0.2221], ["N", 0.1667, 0.6667, 0.2358], ["N", 0.3333, 1.0, 0.2358], ["N", 0.1667, 0.1667, 0.2358], ["N", 0.3333, 0.5, 0.2358], ["N", 0.5, 0.8333, 0.2358], ["N", 0.5, 0.3333, 0.2358], ["N", 0.6667, 0.6667, 0.2358], ["N", 0.8333, 1.0, 0.2358], ["N", 0.6667, 0.1667, 0.2358], ["N", 0.8333, 0.5, 0.2358], ["N", 0.0, 0.8333, 0.2358], ["N", 1.0, 0.3333, 0.2358], ["H", 0.3333, 1.0, 0.2576], ["H", 0.1667, 0.1667, 0.2576], ["H", 0.3333, 0.5, 0.2576], ["H", 0.5, 0.8333, 0.2576], ["H", 0.6667, 0.6667, 0.2576], ["H", 0.6667, 0.1667, 0.2576], ["H", 0.8333, 0.5, 0.2576], ["H", 0.0, 0.8333, 0.2576], ["H", 1.0, 0.3333, 0.2576], ["Zr", 0.3426, 0.4887, 0.6627], ["O", 0.0951, 0.7135, 0.8048], ["Mg", 0.4849, 0.3061, 0.6585], ["O", 0.3157, 0.6608, 0.96], ["N", 0.8313, 0.7573, 0.796], ["O", 0.6745, 0.3455, 0.64], ["O", 0.0134, 0.3004, 0.8586], ["O", 0.8668, 0.1128, 0.7898], ["N", 0.0548, 0.6901, 0.6974], ["Mg", 0.8845, 0.3711, 0.8371], ["O", 0.5381, 0.2166, 0.6901], ["O", 0.027, 0.9448, 0.6938], ["O", 0.3434, 0.3396, 0.8479], ["Mg", 0.1656, 0.6637, 0.9365], ["O", 0.8689, 0.5227, 0.7466], ["O", 0.386, 0.0941, 0.904], ["Mg", 0.4862, 0.7353, 0.9378], ["Zr", 0.0061, 0.3452, 0.6632], ["Mg", 0.8482, 0.3352, 0.9345], ["O", 0.4735, 0.1951, 0.854], ["O", 0.4685, 0.5842, 0.7457], ["Mg", 0.9686, 0.9195, 0.8233], ["N", 0.994, 0.4025, 0.7938], ["O", 0.5421, 0.3863, 0.7358], ["O", 0.6555, 0.8569, 0.9604], ["O", 0.1681, 0.3539, 0.6385], ["Zr", 0.5507, 0.0886, 0.8751], ["O", 0.1849, 0.3379, 0.9623], ["N", 0.5921, 0.6627, 0.8544], ["Mg", 0.0064, 0.1289, 0.8722], ["O", 0.1756, 0.0606, 0.8607], ["O", 0.6709, 0.1688, 0.9122], ["O", 0.5186, 0.6534, 0.6852], ["Zr", 0.173, 0.5926, 0.8013], ["Mg", 0.0276, 0.4815, 0.7459], ["O", 0.9757, 0.1768, 0.688], ["O", 0.9982, 0.0163, 0.6366], ["Zr", 0.4158, 0.4031, 0.7704], ["O", 0.1903, 0.4709, 0.6925], ["O", 0.4788, 0.3903, 0.913], ["Mg", 0.3849, 0.2166, 0.7169], ["O", 0.6733, 0.0269, 0.6883], ["Zr", 0.4076, 0.5267, 0.8311], ["O", 0.8934, 0.767, 0.8542], ["Zr", 0.7201, 0.0216, 0.818], ["Zr", 0.2211, 0.8089, 0.7303], ["O", 0.5996, 0.8477, 0.796], ["Zr", 0.5159, 0.8439, 0.6663], ["N", 0.8881, 0.0147, 0.9083], ["N", 0.7982, 0.6809, 0.9089], ["Zr", 0.9799, 0.8146, 0.9383], ["Mg", 0.8292, 0.1715, 0.7147], ["Mg", 0.8041, 0.2479, 0.7756], ["Mg", 0.5829, 0.2683, 0.8193], ["Mg", 0.4297, 0.7385, 0.8737], ["O", 0.1027, 0.7898, 0.9059], ["Zr", 0.3379, 0.2383, 0.8837], ["O", 0.0321, 0.4795, 0.9198], ["O", 0.7161, 0.1563, 0.8496], ["O", 0.3205, 0.1622, 0.6388], ["Mg", 0.6674, 0.1778, 0.6606], ["O", 0.986, 0.5311, 0.8637], ["N", 0.6822, 0.194, 0.7398], ["Mg", 0.5033, 0.1254, 0.7681], ["N", 0.835, 0.6734, 0.6393], ["N", 0.2667, 0.4226, 0.7937], ["O", 0.508, 0.548, 0.9585], ["Mg", 0.2782, 0.1673, 0.8236], ["O", 0.8417, 0.3448, 0.689], ["N", 0.8725, 0.1817, 0.9563], ["O", 0.1108, 0.7694, 0.9623], ["N", 0.3637, 0.8144, 0.6975], ["Mg", 0.5904, 0.5778, 0.7161], ["Mg", 0.1865, 0.041, 0.7622], ["Mg", 0.8495, 0.0261, 0.6597], ["O", 0.749, 0.4427, 0.8274], ["O", 0.5248, 0.0001, 0.6401], ["Mg", 0.6653, 0.6666, 0.655], ["O", 0.3938, 0.8992, 0.8677], ["Zr", 0.3225, 0.4344, 0.931], ["N", 0.0198, 0.5219, 0.6421], ["O", 0.6863, 0.8484, 0.6417], ["N", 0.0331, 0.9934, 0.9604], ["Zr", 0.752, 0.8185, 0.8813], ["O", 0.2269, 0.2313, 0.7464], ["N", 0.2746, 0.5974, 0.8442], ["O", 0.0529, 0.8362, 0.7483], ["O", 0.8437, 0.1872, 0.6392], ["O", 0.4231, 0.2281, 0.7918], ["N", 0.1887, 0.2688, 0.9053], ["Zr", 0.0787, 0.259, 0.781], ["Zr", 0.9246, 0.7617, 0.7137], ["Zr", 0.7314, 0.6156, 0.8288], ["N", 0.3475, 0.0271, 0.7389], ["Zr", 0.0332, 0.1516, 0.9388], ["O", 0.3363, 0.3235, 0.6881], ["Mg", 0.1467, 0.2788, 0.7126], ["O", 0.0058, 0.289, 0.7412], ["N", 0.351, 0.6732, 0.6426], ["Mg", 0.2357, 0.9285, 0.8794], ["Zr", 0.7138, 0.0105, 0.93], ["O", 0.8467, 0.9805, 0.8459], ["N", 0.6875, 0.3656, 0.9545], ["Zr", 0.7122, 0.3722, 0.7219], ["O", 0.3258, 0.5893, 0.9066], ["Mg", 0.9426, 0.6626, 0.8811], ["Mg", 0.9508, 0.6828, 0.7777], ["Zr", 0.6602, 0.7302, 0.7743], ["Zr", 0.6665, 0.5328, 0.9371], ["N", 0.1723, 0.8523, 0.6404], ["Mg", 0.3456, 0.632, 0.7237], ["O", 0.7505, 0.7474, 0.734], ["O", 0.3625, 0.1902, 0.9619], ["Zr", 0.5041, 0.1734, 0.9406], ["O", 0.1105, 0.0846, 0.7984], ["N", 0.5941, 0.8534, 0.9011], ["O", 0.6316, 0.1413, 0.7987], ["O", 0.822, 0.6714, 0.9645], ["N", 0.2186, 0.6528, 0.7543], ["O", 0.5032, 0.4866, 0.6392], ["Mg", 0.5151, 0.0442, 0.7119], ["Zr", 0.12, 0.4782, 0.8782], ["Zr", 0.1439, 0.0018, 0.6575], ["Zr", 0.8462, 0.5285, 0.6599], ["Zr", 0.1864, 0.7065, 0.664], ["O", 0.7386, 0.5623, 0.6938], ["O", 0.5191, 0.0197, 0.9593], ["N", 0.5592, 0.5447, 0.7986]]}, "structure_after_r2scan": {"lattice_angstrom": [[9.567, 5.524, 0.0], [-9.567, 5.524, 0.0], [0.0, 0.0, 46.781]], "sites_fractional": [["Ga", 0.0048, 0.5028, 0.6008], ["Ga", 0.1692, 0.833, 0.6], ["Ga", 0.9987, 0.9987, 0.597], ["Ga", 0.1669, 0.3319, 0.5985], ["Ga", 0.3359, 0.6647, 0.6018], ["Ga", 0.3309, 0.1612, 0.5996], ["Ga", 0.5008, 0.4949, 0.5986], ["Ga", 0.6685, 0.8327, 0.6005], ["Ga", 0.5005, 0.996, 0.601], ["Ga", 0.6693, 0.334, 0.5997], ["Ga", 0.8381, 0.6693, 0.6004], ["Ga", 0.834, 0.1679, 0.5989], ["N", 0.1709, 0.6668, 0.5863], ["N", 0.3369, 0.9989, 0.5861], ["N", 0.1676, 0.1665, 0.5854], ["N", 0.3352, 0.4984, 0.5862], ["N", 0.5018, 0.8309, 0.5866], ["N", 0.4998, 0.3283, 0.5862], ["N", 0.6666, 0.6655, 0.5864], ["N", 0.8314, 0.9996, 0.5858], ["N", 0.6661, 0.1654, 0.5865], ["N", 0.8362, 0.4995, 0.5861], ["N", 0.003, 0.834, 0.5851], ["N", 0.0011, 0.3341, 0.5859], ["Ga", 0.1674, 0.6667, 0.5447], ["Ga", 0.334, 0.9996, 0.5445], ["Ga", 0.1673, 0.1671, 0.5439], ["Ga", 0.3337, 0.5007, 0.5444], ["Ga", 0.4999, 0.8329, 0.5449], ["Ga", 0.5, 0.3324, 0.5443], ["Ga", 0.667, 0.667, 0.5446], ["Ga", 0.8323, 0.9997, 0.544], ["Ga", 0.6659, 0.1663, 0.5446], ["Ga", 0.8341, 0.5001, 0.5446], ["Ga", 0.0005, 0.8327, 0.544], ["Ga", 0.0, 0.3341, 0.5443], ["N", 0.0, 0.5, 0.5306], ["N", 0.1667, 0.8333, 0.5306], ["N", 0.0, 0.0, 0.5306], ["N", 0.1667, 0.3333, 0.5306], ["N", 0.3333, 0.6667, 0.5306], ["N", 0.3333, 0.1667, 0.5306], ["N", 0.5, 0.5, 0.5306], ["N", 0.6667, 0.8333, 0.5306], ["N", 0.5, 0.0, 0.5306], ["N", 0.6667, 0.3333, 0.5306], ["N", 0.8333, 0.6667, 0.5306], ["N", 0.8333, 0.1667, 0.5306], ["Ga", 0.0, 0.5, 0.4887], ["Ga", 0.1667, 0.8333, 0.4887], ["Ga", 0.0, 0.0, 0.4887], ["Ga", 0.1667, 0.3333, 0.4887], ["Ga", 0.3333, 0.6667, 0.4887], ["Ga", 0.3333, 0.1667, 0.4887], ["Ga", 0.5, 0.5, 0.4887], ["Ga", 0.6667, 0.8333, 0.4887], ["Ga", 0.5, 0.0, 0.4887], ["Ga", 0.6667, 0.3333, 0.4887], ["Ga", 0.8333, 0.6667, 0.4887], ["Ga", 0.8333, 0.1667, 0.4887], ["N", 0.1667, 0.6667, 0.475], ["N", 0.3333, 1.0, 0.475], ["N", 0.1667, 0.1667, 0.475], ["N", 0.3333, 0.5, 0.475], ["N", 0.5, 0.8333, 0.475], ["N", 0.5, 0.3333, 0.475], ["N", 0.6667, 0.6667, 0.475], ["N", 0.8333, 1.0, 0.475], ["N", 0.6667, 0.1667, 0.475], ["N", 0.8333, 0.5, 0.475], ["N", 0.0, 0.8333, 0.475], ["N", 1.0, 0.3333, 0.475], ["Ga", 0.1667, 0.6667, 0.4332], ["Ga", 0.3333, 1.0, 0.4332], ["Ga", 0.1667, 0.1667, 0.4332], ["Ga", 0.3333, 0.5, 0.4332], ["Ga", 0.5, 0.8333, 0.4332], ["Ga", 0.5, 0.3333, 0.4332], ["Ga", 0.6667, 0.6667, 0.4332], ["Ga", 0.8333, 1.0, 0.4332], ["Ga", 0.6667, 0.1667, 0.4332], ["Ga", 0.8333, 0.5, 0.4332], ["Ga", 0.0, 0.8333, 0.4332], ["Ga", 1.0, 0.3333, 0.4332], ["N", 0.0, 0.5, 0.4195], ["N", 0.1667, 0.8333, 0.4195], ["N", 0.0, 0.0, 0.4195], ["N", 0.1667, 0.3333, 0.4195], ["N", 0.3333, 0.6667, 0.4195], ["N", 0.3333, 0.1667, 0.4195], ["N", 0.5, 0.5, 0.4195], ["N", 0.6667, 0.8333, 0.4195], ["N", 0.5, 0.0, 0.4195], ["N", 0.6667, 0.3333, 0.4195], ["N", 0.8333, 0.6667, 0.4195], ["N", 0.8333, 0.1667, 0.4195], ["Ga", 0.0, 0.5, 0.3777], ["Ga", 0.1667, 0.8333, 0.3777], ["Ga", 0.0, 0.0, 0.3777], ["Ga", 0.1667, 0.3333, 0.3777], ["Ga", 0.3333, 0.6667, 0.3777], ["Ga", 0.3333, 0.1667, 0.3777], ["Ga", 0.5, 0.5, 0.3777], ["Ga", 0.6667, 0.8333, 0.3777], ["Ga", 0.5, 0.0, 0.3777], ["Ga", 0.6667, 0.3333, 0.3777], ["Ga", 0.8333, 0.6667, 0.3777], ["Ga", 0.8333, 0.1667, 0.3777], ["N", 0.1667, 0.6667, 0.364], ["N", 0.3333, 1.0, 0.364], ["N", 0.1667, 0.1667, 0.364], ["N", 0.3333, 0.5, 0.364], ["N", 0.5, 0.8333, 0.364], ["N", 0.5, 0.3333, 0.364], ["N", 0.6667, 0.6667, 0.364], ["N", 0.8333, 1.0, 0.364], ["N", 0.6667, 0.1667, 0.364], ["N", 0.8333, 0.5, 0.364], ["N", 0.0, 0.8333, 0.364], ["N", 1.0, 0.3333, 0.364], ["H", 0.3333, 1.0, 0.3422], ["H", 0.1667, 0.1667, 0.3422], ["H", 0.3333, 0.5, 0.3422], ["H", 0.5, 0.8333, 0.3422], ["H", 0.6667, 0.6667, 0.3422], ["H", 0.6667, 0.1667, 0.3422], ["H", 0.8333, 0.5, 0.3422], ["H", 0.0, 0.8333, 0.3422], ["H", 1.0, 0.3333, 0.3422], ["Ga", 0.0005, 0.5013, 0.0073], ["Ga", 0.1563, 0.8257, 0.9992], ["Ga", 0.0023, 0.9966, 0.0002], ["Ga", 0.1685, 0.3332, 0.0009], ["Ga", 0.3302, 0.6685, 0.9986], ["Ga", 0.3318, 0.1671, 1.0], ["Ga", 0.4983, 0.5037, 0.9997], ["Ga", 0.6645, 0.8347, 0.999], ["Ga", 0.4995, 0.9985, 0.9995], ["Ga", 0.6695, 0.3355, 0.9965], ["Ga", 0.8315, 0.6682, 0.0031], ["Ga", 0.8344, 0.1634, 0.9962], ["N", 0.1671, 0.667, 0.015], ["N", 0.3281, 0.9951, 0.0123], ["N", 0.1672, 0.1671, 0.0145], ["N", 0.3328, 0.5026, 0.0133], ["N", 0.4973, 0.8326, 0.0136], ["N", 0.5037, 0.3379, 0.0127], ["N", 0.6627, 0.6681, 0.0141], ["N", 0.8336, 0.9992, 0.013], ["N", 0.6692, 0.1688, 0.0122], ["N", 0.8315, 0.4986, 0.014], ["N", 0.9979, 0.831, 0.0157], ["N", 0.9993, 0.332, 0.0132], ["Ga", 0.169, 0.6688, 0.0564], ["Ga", 0.3327, 0.9992, 0.0546], ["Ga", 0.1669, 0.1662, 0.0556], ["Ga", 0.3338, 0.5009, 0.0552], ["Ga", 0.4999, 0.8335, 0.055], ["Ga", 0.501, 0.3344, 0.0546], ["Ga", 0.6651, 0.6674, 0.0556], ["Ga", 0.8331, 0.9998, 0.0546], ["Ga", 0.6675, 0.1673, 0.0542], ["Ga", 0.8308, 0.499, 0.0562], ["Ga", 0.0005, 0.834, 0.0563], ["Ga", 0.9993, 0.3306, 0.0557], ["N", 0.0, 0.5, 0.0692], ["N", 0.1667, 0.8333, 0.0692], ["N", 0.0, 0.0, 0.0692], ["N", 0.1667, 0.3333, 0.0692], ["N", 0.3333, 0.6667, 0.0692], ["N", 0.3333, 0.1667, 0.0692], ["N", 0.5, 0.5, 0.0692], ["N", 0.6667, 0.8333, 0.0692], ["N", 0.5, 0.0, 0.0692], ["N", 0.6667, 0.3333, 0.0692], ["N", 0.8333, 0.6667, 0.0692], ["N", 0.8333, 0.1667, 0.0692], ["Ga", 0.0, 0.5, 0.111], ["Ga", 0.1667, 0.8333, 0.111], ["Ga", 0.0, 0.0, 0.111], ["Ga", 0.1667, 0.3333, 0.111], ["Ga", 0.3333, 0.6667, 0.111], ["Ga", 0.3333, 0.1667, 0.111], ["Ga", 0.5, 0.5, 0.111], ["Ga", 0.6667, 0.8333, 0.111], ["Ga", 0.5, 0.0, 0.111], ["Ga", 0.6667, 0.3333, 0.111], ["Ga", 0.8333, 0.6667, 0.111], ["Ga", 0.8333, 0.1667, 0.111], ["N", 0.1667, 0.6667, 0.1247], ["N", 0.3333, 1.0, 0.1247], ["N", 0.1667, 0.1667, 0.1247], ["N", 0.3333, 0.5, 0.1247], ["N", 0.5, 0.8333, 0.1247], ["N", 0.5, 0.3333, 0.1247], ["N", 0.6667, 0.6667, 0.1247], ["N", 0.8333, 1.0, 0.1247], ["N", 0.6667, 0.1667, 0.1247], ["N", 0.8333, 0.5, 0.1247], ["N", 0.0, 0.8333, 0.1247], ["N", 1.0, 0.3333, 0.1247], ["Ga", 0.1667, 0.6667, 0.1666], ["Ga", 0.3333, 1.0, 0.1666], ["Ga", 0.1667, 0.1667, 0.1666], ["Ga", 0.3333, 0.5, 0.1666], ["Ga", 0.5, 0.8333, 0.1666], ["Ga", 0.5, 0.3333, 0.1666], ["Ga", 0.6667, 0.6667, 0.1666], ["Ga", 0.8333, 1.0, 0.1666], ["Ga", 0.6667, 0.1667, 0.1666], ["Ga", 0.8333, 0.5, 0.1666], ["Ga", 0.0, 0.8333, 0.1666], ["Ga", 1.0, 0.3333, 0.1666], ["N", 0.0, 0.5, 0.1802], ["N", 0.1667, 0.8333, 0.1802], ["N", 0.0, 0.0, 0.1802], ["N", 0.1667, 0.3333, 0.1802], ["N", 0.3333, 0.6667, 0.1802], ["N", 0.3333, 0.1667, 0.1802], ["N", 0.5, 0.5, 0.1802], ["N", 0.6667, 0.8333, 0.1802], ["N", 0.5, 0.0, 0.1802], ["N", 0.6667, 0.3333, 0.1802], ["N", 0.8333, 0.6667, 0.1802], ["N", 0.8333, 0.1667, 0.1802], ["Ga", 0.0, 0.5, 0.2221], ["Ga", 0.1667, 0.8333, 0.2221], ["Ga", 0.0, 0.0, 0.2221], ["Ga", 0.1667, 0.3333, 0.2221], ["Ga", 0.3333, 0.6667, 0.2221], ["Ga", 0.3333, 0.1667, 0.2221], ["Ga", 0.5, 0.5, 0.2221], ["Ga", 0.6667, 0.8333, 0.2221], ["Ga", 0.5, 0.0, 0.2221], ["Ga", 0.6667, 0.3333, 0.2221], ["Ga", 0.8333, 0.6667, 0.2221], ["Ga", 0.8333, 0.1667, 0.2221], ["N", 0.1667, 0.6667, 0.2358], ["N", 0.3333, 1.0, 0.2358], ["N", 0.1667, 0.1667, 0.2358], ["N", 0.3333, 0.5, 0.2358], ["N", 0.5, 0.8333, 0.2358], ["N", 0.5, 0.3333, 0.2358], ["N", 0.6667, 0.6667, 0.2358], ["N", 0.8333, 1.0, 0.2358], ["N", 0.6667, 0.1667, 0.2358], ["N", 0.8333, 0.5, 0.2358], ["N", 0.0, 0.8333, 0.2358], ["N", 1.0, 0.3333, 0.2358], ["H", 0.3333, 1.0, 0.2576], ["H", 0.1667, 0.1667, 0.2576], ["H", 0.3333, 0.5, 0.2576], ["H", 0.5, 0.8333, 0.2576], ["H", 0.6667, 0.6667, 0.2576], ["H", 0.6667, 0.1667, 0.2576], ["H", 0.8333, 0.5, 0.2576], ["H", 0.0, 0.8333, 0.2576], ["H", 1.0, 0.3333, 0.2576], ["Zr", 0.3381, 0.4758, 0.6634], ["O", 0.083, 0.6863, 0.806], ["Mg", 0.4778, 0.2912, 0.6592], ["O", 0.3062, 0.6665, 0.96], ["N", 0.8179, 0.7272, 0.7965], ["O", 0.6695, 0.3334, 0.6402], ["O", 0.9941, 0.2694, 0.8614], ["O", 0.8583, 0.0852, 0.7906], ["N", 0.0447, 0.6738, 0.6963], ["Mg", 0.8704, 0.3419, 0.8384], ["O", 0.53, 0.1979, 0.69], ["O", 0.0111, 0.9269, 0.6939], ["O", 0.3382, 0.307, 0.8479], ["Mg", 0.147, 0.6515, 0.937], ["O", 0.8621, 0.5013, 0.7468], ["O", 0.3734, 0.0599, 0.9046], ["Mg", 0.4676, 0.7114, 0.9366], ["Zr", 0.0018, 0.3318, 0.6636], ["Mg", 0.8396, 0.3168, 0.9342], ["O", 0.4389, 0.1341, 0.8526], ["O", 0.456, 0.5572, 0.7461], ["Mg", 0.9552, 0.8914, 0.8235], ["N", 0.9825, 0.3749, 0.7946], ["O", 0.5345, 0.3637, 0.7363], ["O", 0.6389, 0.8355, 0.9599], ["O", 0.1649, 0.3437, 0.6385], ["Zr", 0.5282, 0.0376, 0.8769], ["O", 0.1773, 0.3231, 0.9617], ["N", 0.5778, 0.6366, 0.855], ["Mg", 0.9999, 0.0999, 0.8726], ["O", 0.155, 0.0282, 0.8618], ["O", 0.6599, 0.1484, 0.9121], ["O", 0.5145, 0.6397, 0.6852], ["Zr", 0.1594, 0.5645, 0.8029], ["Mg", 0.017, 0.4558, 0.7484], ["O", 0.9707, 0.163, 0.6878], ["O", 0.9948, 0.0042, 0.6365], ["Zr", 0.4065, 0.3757, 0.7711], ["O", 0.1841, 0.4539, 0.6928], ["O", 0.475, 0.3552, 0.9129], ["Mg", 0.3772, 0.1976, 0.717], ["O", 0.6685, 0.0107, 0.6881], ["Zr", 0.3915, 0.4927, 0.8317], ["O", 0.8764, 0.7369, 0.8546], ["Zr", 0.707, 0.9924, 0.8181], ["Zr", 0.2119, 0.7867, 0.7303], ["O", 0.5874, 0.8191, 0.7962], ["Zr", 0.5105, 0.8296, 0.6665], ["N", 0.8785, 0.9834, 0.9096], ["N", 0.7841, 0.6596, 0.9087], ["Zr", 0.9627, 0.8022, 0.9376], ["Mg", 0.8226, 0.1539, 0.7145], ["Mg", 0.7949, 0.2177, 0.7757], ["Mg", 0.5708, 0.2247, 0.8217], ["Mg", 0.4175, 0.7053, 0.8733], ["O", 0.0841, 0.7646, 0.907], ["Zr", 0.326, 0.2015, 0.8833], ["O", 0.0255, 0.4626, 0.9204], ["O", 0.6897, 0.1197, 0.8498], ["O", 0.3112, 0.1482, 0.6392], ["Mg", 0.6628, 0.1649, 0.661], ["O", 0.9758, 0.5054, 0.8642], ["N", 0.6752, 0.1745, 0.7395], ["Mg", 0.4961, 0.1042, 0.7678], ["N", 0.8299, 0.6608, 0.6397], ["N", 0.2548, 0.393, 0.7942], ["O", 0.4975, 0.5287, 0.9581], ["Mg", 0.2732, 0.1301, 0.8242], ["O", 0.8344, 0.3281, 0.6885], ["N", 0.8619, 0.164, 0.9561], ["O", 0.0878, 0.7514, 0.9634], ["N", 0.3563, 0.7956, 0.6974], ["Mg", 0.5782, 0.5533, 0.7162], ["Mg", 0.1789, 0.0181, 0.7622], ["Mg", 0.8446, 0.0124, 0.6598], ["O", 0.7278, 0.4071, 0.8301], ["O", 0.5213, 0.9882, 0.6401], ["Mg", 0.6597, 0.6526, 0.6554], ["O", 0.3641, 0.8531, 0.8687], ["Zr", 0.3176, 0.4004, 0.9303], ["N", 0.0142, 0.5084, 0.6421], ["O", 0.6815, 0.8349, 0.6415], ["N", 0.0274, 0.9817, 0.9611], ["Zr", 0.74, 0.7943, 0.8803], ["O", 0.2173, 0.2062, 0.7462], ["N", 0.2585, 0.5615, 0.8449], ["O", 0.0441, 0.814, 0.7484], ["O", 0.8406, 0.175, 0.639], ["O", 0.4164, 0.2015, 0.7919], ["N", 0.1801, 0.2387, 0.9049], ["Zr", 0.069, 0.2299, 0.7813], ["Zr", 0.915, 0.7445, 0.7142], ["Zr", 0.7156, 0.5837, 0.8293], ["N", 0.3381, 0.0056, 0.7383], ["Zr", 0.0203, 0.132, 0.9387], ["O", 0.3371, 0.3142, 0.6886], ["Mg", 0.1387, 0.261, 0.7132], ["O", 0.9962, 0.2656, 0.7417], ["N", 0.346, 0.6608, 0.6426], ["Mg", 0.2163, 0.8945, 0.8791], ["Zr", 0.7022, 0.9899, 0.9301], ["O", 0.8362, 0.9544, 0.8464], ["N", 0.6856, 0.3523, 0.9548], ["Zr", 0.7052, 0.3529, 0.7222], ["O", 0.3259, 0.5592, 0.9073], ["Mg", 0.9274, 0.6337, 0.8818], ["Mg", 0.9427, 0.66, 0.7781], ["Zr", 0.648, 0.7025, 0.7747], ["Zr", 0.6573, 0.5137, 0.9371], ["N", 0.1704, 0.8413, 0.6403], ["Mg", 0.3361, 0.611, 0.725], ["O", 0.7391, 0.7229, 0.7344], ["O", 0.3617, 0.1865, 0.9616], ["Zr", 0.4991, 0.1622, 0.9397], ["O", 0.1036, 0.0569, 0.7988], ["N", 0.5814, 0.8467, 0.8992], ["O", 0.6214, 0.1089, 0.798], ["O", 0.8075, 0.6606, 0.9643], ["N", 0.2072, 0.6311, 0.7549], ["O", 0.4965, 0.4736, 0.639], ["Mg", 0.507, 0.026, 0.7118], ["Zr", 0.1071, 0.4506, 0.8793], ["Zr", 0.135, 0.9846, 0.6582], ["Zr", 0.8428, 0.5171, 0.6605], ["Zr", 0.1814, 0.6931, 0.6636], ["O", 0.7299, 0.5426, 0.694], ["O", 0.515, 0.0139, 0.9601], ["N", 0.5473, 0.5176, 0.7992]]}, "definitions": "The barrier for holes is the channel's valence edge less the insulator's, and that for electrons is the insulator's conduction edge less the channel's. By our own rule, the glass's valence edge passes over one filled level for every 20 anions, which in oxides usually puts it 0.2 to 0.7 eV under the highest, and with nitrogen can put it further. Its conduction edge passes over up to as many empty levels that are spread over fewer than ten atoms.", "run_times": ["r²SCAN and HSE06 on the channel's crystal (4 atoms): 11 s on 16 vCPUs (Intel Xeon).", "melt, quench and vibrations of the glass with PET-MAD, 6 runs (115 atoms): 2,137 to 2,238 s each on 4 vCPUs (AMD EPYC).", "r²SCAN relaxation of the glass in the DFT code, 6 runs (115 atoms): 210 to 1,038 s each on 16 vCPUs (AMD EPYC, Intel Xeon).", "levels of the glass in the DFT code, once with HSE06 and twice with dielectric-dependent PBE0, 6 runs (115 atoms): 276 to 487 s each on 16 vCPUs (AMD EPYC, Intel Xeon).", "melt and quench of the insulator on the channel with PET-MAD, 10 runs (296 atoms): 733 to 1,721 s each on 16 vCPUs (AMD EPYC, Intel Xeon).", "r²SCAN relaxation of the stack in the DFT code, 10 runs (386 atoms): 341 to 924 s each on 16 vCPUs (AMD EPYC, Intel Xeon)."]}